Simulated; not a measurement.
{"formula": "BaCN2", "space_group": "P3_121", "property": "Bader charges", "method": {"name": "r²SCAN, with Bader's analysis of the density", "program": "our DFT code", "known_error": "In our tests on over 100 crystals, our DFT code's and VASP's mean charges of an element differed by 0.01 e in the median, and by about 0.3 e at most, in perchlorates, where our DFT code's match a calculation with all the electrons."}, "notes": ["A Bader charge is not an oxidation state: in a salt it's usually smaller, and in an alloy it also counts how the atoms share the space.", "Our own script averages the atoms' charges, and gives any maximum of the density on a bond between two like atoms of a non-metal or metalloid to those atoms.", "The remaining notes are on the crystal's structure and ground state.", "The gap in r²SCAN is typically 20 to 30% too narrow, by our tests."], "values": {"mean_charges_e": {"Ba": 1.58, "C": 1.64, "N": -1.61}, "mean_basin_volumes_Å3": {"Ba": 25.0, "C": 6.7, "N": 17.4}}, "structure": {"cell": {"a": 5.872, "c": 6.684}, "sites": [["Ba", "3a", 0.3578, 0, "1/3"], ["C", "3b", 0.2743, 0, "5/6"], ["N", "6c", 0.17, 0.7935, 0.9299]], "relaxed_in": "r²SCAN", "starting_structure": "a calculated one from the Alexandria database"}, "ground_state": {"method": "r²SCAN", "program": "our DFT code", "energy_above_hull_meV_per_atom": 19, "magnetic_order": "none"}, "notes_on_the_results": {"notes": ["The remaining notes are on the crystal's structure and ground state.", "The crystal lies 19 meV per atom above another structure of this formula, one from our own calculations in space group I4/mcm."]}, "run_times": {"this_property": ["Our DFT code, r²SCAN single point with Bader charges (12 atoms, 243 k-points): 17 s on 4 vCPUs (Intel Xeon)."]}}